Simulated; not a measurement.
{"series": "The resistivity of foreign atoms on the Al site 4f of Al3Ir", "what_changes": "the foreign element", "about": "These values are gathered from the members' own records, and the series may have further members that aren't given here. A pair of members is compared in the methods that have both. The methods disagree on it if two put it in opposite orders, each by more than any stated margin, and it's otherwise too close to tell if one is within that margin. Signs are counted likewise. A percentage is null where the mean size is within the margin. Agreement between methods doesn't show that they're right.", "quantities": [{"quantity": "the added resistivity in the dilute limit, in µΩ·cm per at.%, as a mean over directions", "methods_and_checks": ["The cold residual resistivity of a lone relaxed defect, by plane-wave PAW DFT, with no spin–orbit coupling. This method passed its lab check on elemental metals. The main method differed from the measured residual resistivities of 67 solutes and vacancies, in 12 elemental metals, by 30% on average, where our limit for passing is 35%. The 6 vacancies were off by a factor of 1.6 on average (5 too high), and the 12 solutes in cobalt by a factor of 1.6 on average (11 too low). The worst was a magnetic solute, too low by a factor of 4.9 in r²SCAN, but within a quarter in three other functionals. The main method differed from 6 less certain values, among them Ru's only two, by a factor of 2.3 on average. We found no measurement for Rh, Ir or a compound."], "members": [{"member": "C begun on the Al site 4f, with a host atom displaced", "note": "In our separate runs, at a narrower smearing, this cold crystal has imaginary harmonic phonons in PBEsol and RPBE, though not in r²SCAN. The small cell's value is 52% lower, so the large one's may not have converged. A host atom has moved 1.77 Å from its site, so the name says only how the defect began, and the method is less reliable for it. Its r²SCAN energy of formation is about 1.2 eV lower than in the small cell, and so may not have converged. Even the large cell's outer half moves by 0.07 Å (rms), where under 0.01 is usual, so the defect's resistivity and energy may depend on the cell. Another form lies within 0.04 eV, and may be the real one.", "r²SCAN": 124.0, "PBEsol": 101.0, "RPBE": 99.9, "LAK": 122.0}, {"member": "N begun on the Al site 4f, with a host atom displaced", "note": "In our separate runs, at a narrower smearing, this cold crystal has imaginary harmonic phonons in PBEsol and RPBE, though not in r²SCAN. The small cell's value is 20% lower, so the large one's may not have converged. A host atom has moved 1.08 Å from its site, so the name says only how the defect began, and the method is less reliable for it. Its r²SCAN energy of formation is about 1.1 eV lower than in the small cell, and so may not have converged. Even the large cell's outer half moves by 0.03 Å (rms), where under 0.01 is usual, so the defect's resistivity and energy may depend on the cell.", "r²SCAN": 80.1, "PBEsol": 67.6, "RPBE": 66.3, "LAK": 77.0}, {"member": "O bound to a vacancy on the Al site 4f", "note": "In our separate runs, at a narrower smearing, this cold crystal has imaginary harmonic phonons in PBEsol and RPBE, though not in r²SCAN. The small cell's value is 36% lower, so the large one's may not have converged. A host atom has moved 0.73 Å from its site, so the name says only how the defect began, and the method is less reliable for it. Its r²SCAN energy of formation is about 0.9 eV lower than in the small cell, and so may not have converged.", "r²SCAN": 66.6, "PBEsol": 54.5, "RPBE": 54.3, "LAK": 64.4}, {"member": "Cl bound to a vacancy on the Al site 4f", "note": "In our separate runs, at a narrower smearing, this cold crystal has imaginary harmonic phonons in PBEsol and RPBE, though not in r²SCAN. A host atom has moved 0.68 Å from its site, so the name says only how the defect began, and the method is less reliable for it. Its r²SCAN energy of formation is about 0.6 eV lower than in the small cell, and so may not have converged. Even the large cell's outer half moves by 0.06 Å (rms), where under 0.01 is usual, so the defect's resistivity and energy may depend on the cell.", "r²SCAN": 79.5, "PBEsol": 74.4, "RPBE": 75.1, "LAK": 76.8}], "agreement": {"margin": 0.1, "all methods": {"on_each_member's_sign": {"agree": 4, "disagree": 0}, "on_each_pair's_order": {"agree": 5, "disagree": 1}}, "PBEsol against r²SCAN": {"on_each_member's_sign": {"agree": 4, "disagree": 0}, "on_each_pair's_order": {"agree": 5, "disagree": 1}, "mean_difference": -13.2, "mean_absolute_difference_as_percent_of_the_mean_size": 15.0, "mean_absolute_difference_in_changes_between_members_as_percent_of_their_mean_size": 31.3}, "RPBE against r²SCAN": {"on_each_member's_sign": {"agree": 4, "disagree": 0}, "on_each_pair's_order": {"agree": 5, "disagree": 1}, "mean_difference": -13.6, "mean_absolute_difference_as_percent_of_the_mean_size": 15.6, "mean_absolute_difference_in_changes_between_members_as_percent_of_their_mean_size": 35.1}, "LAK against r²SCAN": {"on_each_member's_sign": {"agree": 4, "disagree": 0}, "on_each_pair's_order": {"agree": 6, "disagree": 0}, "mean_difference": -2.5, "mean_absolute_difference_as_percent_of_the_mean_size": 2.9, "mean_absolute_difference_in_changes_between_members_as_percent_of_their_mean_size": 2.2}}}]}